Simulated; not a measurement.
{"formula": "ThReB4", "space_group": "Cmmm", "property": "orbital make-up of the electronic states", "method": {"name": "r²SCAN, with Löwdin's projections of the states", "program": "our DFT code", "known_error": "In our tests on 61 crystals, our DFT code and VASP agreed within 0.05 eV on a centre and 1 point on a share nine times in ten, but another choice of orbitals often changes a share by 10 to 60% of itself, and typically moves a centre by 0.1 eV, or by 0.3 for an early metal's d and 0.7 for a metal's p."}, "notes": ["Our DFT code projects the states on free atoms' orbitals, made orthogonal by Löwdin's method, and our own script averages over energy, so counts and shares are approximate.", "A shell's centre is the mean energy of the middle 80% of its filled states, over all its element's atoms, and its marks are the means around their 10% and 90% points. Its count includes its share of the bonds, so a formally empty shell has one too.", "Energies are from the Fermi level, and states are counted down to −12 eV, or −17 for Th 6d and B 2p. A shell may have gaps between its marks, so its centre is a mean and needn't be a level. Weight in a distant band can pull a mark far out, and the centre too.", "Densities of states are of both spins, and are converged to about 5%, except beside narrow peaks and in dips. Those at the Fermi level are averaged over about 0.1 eV, so beside a steep edge they take in its tail.", "The rest of the states lies in shells that aren't named, such as most elements' outer s, or in no orbital, as between the atoms. Most metals' empty p shells aren't projected on, so their neighbours' counts and shares take in part of that weight.", "The d shell of Th is wide enough to take in part of the neighbours' states, so its weight in the filled states and at the Fermi level can be too high.", "The f shell of Th is empty in the free atom, so its count is mixed in from other states, and its weight in the filled states and at the Fermi level depends much on the projection.", "These states are calculated without spin–orbit coupling, which would split Re 5d, Th 5f and Th 6d."], "values": {"filled_shells": {"Th 6d": {"electrons_per_atom": 2.5, "centre_eV": -4.33, "lower_mark_eV": -9.7, "upper_mark_eV": -1.2}, "Th 5f": {"electrons_per_atom": 0.7, "centre_eV": -2.42, "lower_mark_eV": -6.5, "upper_mark_eV": -0.4}, "Re 5d": {"electrons_per_atom": 5.7, "centre_eV": -3.14, "lower_mark_eV": -7.1, "upper_mark_eV": -0.6}, "B 2p": {"electrons_per_atom": 2.4, "centre_eV": -4.69, "lower_mark_eV": -9.4, "upper_mark_eV": -2.0}}, "states_at_the_fermi_level_per_eV_per_atom": 0.21, "mean_states_per_eV_per_atom_in_ranges_from_the_fermi_level": {"−1.5 to 0 eV": 0.25, "−0.3 to 0 eV": 0.2, "0 to 0.3 eV": 0.2, "0 to 1.5 eV": 0.26}, "shares_at_the_fermi_level_percent": {"Re 5d": 48, "B 2p": 20, "Th 5f": 16, "Th 6d": 11, "the rest": 4}, "states_at_the_fermi_level_per_eV_per_atom_of_its_element": {"Th 6d": 0.14, "Th 5f": 0.2, "Re 5d": 0.6, "B 2p": 0.063}}, "structure": {"cell": {"a": 7.479, "b": 9.57, "c": 3.739}, "sites": [["Th", "4i", 0, 0.1985, 0], ["Re", "4g", 0.3182, 0, 0], ["B", "4h", 0.1307, 0, 0.5], ["B", "4j", 0, 0.411, 0.5], ["B", "8q", 0.2186, 0.345, 0.5]], "relaxed_in": "r²SCAN", "starting_structure": "a calculated one from the Materials Project"}, "ground_state": {"method": "r²SCAN", "program": "our DFT code", "energy_above_hull_meV_per_atom": 0, "magnetic_order": "none"}, "notes_on_the_results": {"notes": ["Within 1.5 eV of the Fermi level the density of states, per eV and atom and averaged over about 0.1 eV, is highest (0.49) at −0.60 eV. It stays above half of that from −0.88 to −0.33 eV. Within 1.5 eV of the Fermi level it is lowest (0.085) at −1.15 eV."]}, "run_times": {"this_property": ["Our DFT code, r²SCAN single point with density of states (12 atoms, 360 k-points, 2,178-point k-mesh for the density of states): 21 s on 16 vCPUs (AMD EPYC)."]}}